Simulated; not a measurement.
{"formula": "C6H6CoNO3P", "space_group": "P-1", "property": "band gap", "method": {"name": "HSE06, without phonons or spin–orbit coupling", "program": "dft", "known_error": "In our tests on 44 magnetic insulators of 3d metals, HSE06 missed the measured gap, mostly an edge of absorption, by 0.7 eV on average, and was usually too wide."}, "notes": ["Excitations within a partly filled d shell can absorb light far below this gap.", "Coordinates of k are in the reciprocal axes of the conventional cell.", "The remaining notes are on the crystal's structure and ground state.", "r²SCAN+rVV10 can choose the wrong magnetic order, or give one to a crystal that really has none."], "values": {"band_gap_eV": 3.96, "gap_type": "indirect", "valence_top_at": "zone-boundary point k = (0.5, 0, 0)", "conduction_bottom_at": "zone-boundary point k = (0, 0.5, 0.5)", "least_direct_gap_eV": 4.05, "least_direct_gap_at": "zone-boundary point k = (0.5, 0, 0)"}, "structure": {"cell": {"a": 5.015, "b": 8.492, "c": 8.586, "alpha": 75.67, "beta": 86.26, "gamma": 84.32}, "sites": [["N", "2i", 0.1079, 0.3551, 0.2767], ["H", "2i", 0.2056, 0.6949, 0.5545], ["H", "2i", 0.194, 0.0951, 0.9861], ["H", "2i", 0.2023, 0.712, 0.0118], ["H", "2i", 0.4048, 0.4255, 0.1051], ["H", "2i", 0.4315, 0.4133, 0.6301], ["H", "2i", 0.4844, 0.1605, 0.868], ["Co", "2i", 0.2848, 0.1287, 0.3442], ["C", "2i", 0.1217, 0.6006, 0.6493], ["C", "2i", 0.1074, 0.6268, 0.1105], ["C", "2i", 0.1339, 0.3269, 0.8161], ["C", "2i", 0.2197, 0.468, 0.1599], ["C", "2i", 0.2463, 0.4446, 0.692], ["C", "2i", 0.2668, 0.1584, 0.8664], ["P", "2i", 0.2188, 0.037, 0.725], ["O", "2i", 0.0823, 0.9743, 0.2799], ["O", "2i", 0.3438, 0.1283, 0.5647], ["O", "2i", 0.3759, 0.8701, 0.7839]], "relaxed_in": "r²SCAN+rVV10", "starting_structure": "a measured one from the Crystallography Open Database"}, "ground_state": {"method": "r²SCAN+rVV10", "program": "dft", "energy_above_hull_meV_per_atom": 157, "band_gap_eV": 1.92, "magnetic_order": "antiferromagnetic"}, "run_times": {"this_property": ["HSE06 single point with band energies (36 atoms, 24 k-points, bands at 4 k-points, spin-polarised): 2.5 min on 16 vCPUs (AMD EPYC)."]}}